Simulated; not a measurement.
{"formula": "InW2O2F6", "space_group": "Cm", "property": "relaxed structure and formation energy", "method": {"name": "r²SCAN+U (U = 3 eV on W)", "program": "dft", "known_error": "On oxides and halides with a U in our tests, it missed measured formation enthalpies by 0.03 eV per atom and volumes by 1% on average. Its competing phases and elements may have used any of our builds. Put on one zero, their energies agreed within 0.13 meV per atom in nine of ten, but about one magnetic run in fifty ended in another state."}, "notes": ["The hull is built from a list of measured and predicted phases of these elements, in the same method. Most of those were relaxed by a learned potential and then loosely by DFT, which in a few left the potential's cell as it was.", "The energies of the metals with a U, and of O₂, F₂ and Cl₂, each have a shift that is fitted to measured formation enthalpies.", "In our tests on fluorides of Cr and Co, the method favoured the metal's higher valence by about 0.2 eV per metal atom, which bears on the energy above the hull.", "The states at the Fermi level are averaged over about 0.1 eV.", "A label such as W1 counts that element's sites, in the structure's order.", "The formation energy is relative to tetragonal In, W's fitted energy, O₂'s fitted energy and F₂'s fitted energy.", "Our list of phases has no other structure of this formula, so none was compared.", "The formation energy isn't corrected for spin–orbit coupling.", "The magnetic orders were compared without spin–orbit coupling, which is strong on W, and can change which is lowest.", "r²SCAN+U can choose the wrong magnetic order, or give one to a crystal that really has none."], "caution": "Some of these results are doubtful; see the notes after them.", "structure": {"cell": {"a": 9.303, "b": 3.765, "c": 10.322, "beta": 112.93}, "sites": [["In", "2a", 0, 0, 0], ["W", "2a", 0.4464, 0, 0.3138], ["W", "2a", 0.4658, 0, 0.6463], ["O", "2a", 0.9474, 0, 0.3175], ["O", "2a", 0.9686, 0, 0.6322], ["F", "2a", 0.2856, 0, 0.1205], ["F", "2a", 0.312, 0, 0.435], ["F", "2a", 0.3215, 0, 0.7359], ["F", "2a", 0.5871, 0, 0.2119], ["F", "2a", 0.6009, 0, 0.5242], ["F", "2a", 0.6159, 0, 0.8399]], "relaxed_in": "r²SCAN+U (U = 3 eV on W)", "before_relaxation": {"source": "a calculated one from the Open Quantum Materials Database", "space_group": "C2/m", "cell": {"a": 9.233, "b": 3.78, "c": 8.773, "beta": 111.72}, "sites": [["In", "2a", 0, 0, 0], ["W", "4i", 0.4897, 0, 0.3492], ["O", "4i", 0.0111, 0, 0.6564], ["F", "4i", 0.3124, 0, 0.439], ["F", "4i", 0.32, 0, 0.1354], ["F", "4i", 0.3594, 0, 0.7578]]}}, "values": {"formation_energy_eV_per_atom": -2.376, "energy_above_hull_meV_per_atom": 102, "band_gap_eV": 0.0, "states_at_fermi_level_per_eV_per_atom": 0.06, "unenhanced_sommerfeld_coefficient_mJ_per_K2_per_mol_of_atoms": 0.15, "density_g_per_cm3": 6.27, "volume_Å3_per_atom": 15.13, "magnetic_order": "ferromagnetic", "kind_of_order_is_decided_in_this_method": false, "net_moment_μB_per_formula_unit": 3.0, "band_gap_with_spin_orbit_eV": 0.0, "states_at_fermi_level_with_spin_orbit_per_eV_per_atom": 0.07, "dimensions_of_bonding": 2, "is_polar": true, "nearest_neighbours_Å": {"W–O": 1.88, "W–F": 1.9, "In–F": 2.46}, "neighbours": {"In": "3 F (1 at 2.46 and 2 at 2.76 Å) [InF₃, with angles of 71 and 86°; 2 more F at 2.97 Å]", "W1 and W2": "2 O at 1.88 to 1.89 Å and 4 F at 1.90 to 2.10 Å [WO₂F₄ octahedron, uneven bonds, angles 73 to 105°]", "O1 and O2": "2 W at 1.88 to 1.89 Å (170 to 178° apart)", "F1": "1 W at 1.97 Å and 1 In at 2.46 Å (W–F–In 139°)", "F2 and F5": "2 W at 2.09 to 2.10 Å (107° apart)", "F3 and F6": "1 W at 1.90 to 1.94 Å", "F4": "1 W at 1.97 Å and 2 In at 2.76 Å"}, "shortest_distances_of_other_pairs_Å": {"W–W": 3.37, "In–In": 3.76, "In–W": 3.94}, "lowest_mixture_of_other_formulas": [{"formula": "WOF3", "space_group": "P2_12_12_1", "share_of_atoms": 0.413, "formation_energy_eV_per_atom": -2.597, "structure_is_from": "the Materials Project"}, {"formula": "InF3", "space_group": "R-3c", "share_of_atoms": 0.364, "formation_energy_eV_per_atom": -2.82, "structure_is_from": "the Materials Project"}, {"formula": "W5O12F3", "space_group": "P-1", "share_of_atoms": 0.165, "formation_energy_eV_per_atom": -2.295, "structure_is_by_analogy": true}, {"formula": "W", "share_of_atoms": 0.058}], "energy_above_that_mixture_meV_per_atom": 102}, "notes_on_the_results": {"notes": ["A learned potential took the first steps in at least one of the crystal's relaxations, and DFT finished the one that gave this structure. No distortion of lower symmetry was looked for, except any that an order of spins or orbitals brings, so the crystal may be unstable against one.", "The values with spin–orbit coupling rest on a further run, with no atom moved and the spins started along c. All the others leave it out. The coupling's change in the states at the Fermi level is only rough, above all near a band's edge, since its tetrahedra aren't corrected for the bands' curvature.", "Opposed spins lay about as low or lower in the rougher runs, and that order may not have been relaxed in the structure by which parallel spins then gained, so the kind of order isn't decided.", "The crystal's relaxation began in space group C2/m with 11 atoms in the primitive cell, and didn't keep that symmetry.", "Through its 3 F, In shares corners with 2 In (In–F–In 86°) and 3 W. Through its 2 O and 4 F, W1 shares an edge with 1 W, and corners with 3 In and 2 W (W–O–W 178°). Through its 2 O and 4 F, W2 shares an edge with 1 W, and corners with 2 W (W–O–W 170°).", "The strongest bonds, judged by their lengths, form layers, and the shortest contact between those is In–F at 2.97 Å.", "The lowest calculated mixture of competing phases rests on the fitted energy of W, with which that metal's compounds are usually off by 0.1 eV for each of its atoms, and seldom by over 0.3. Alloys and other metal-rich compounds of W are left out in r²SCAN+U, and one of them might lower the mixture.", "Occupations of the d shells' natural orbitals, out of 1 for each spin, with U = 3 eV on W: W2, majority 0.97, 0.63, 0.35, 0.27, 0.26 and minority 0.32, 0.26, 0.23, 0.19, 0.13; W1, majority 0.98, 0.59, 0.54, 0.34, 0.25 and minority 0.31, 0.24, 0.19, 0.18, 0.11.", "The electrons with a U may settle in several states, and this is the lowest that a search found in this cell.", "A U works against bonds between atoms of Mo or W, and favours moments in their place. In our tests the U stretched the Mo–Mo pairs of four halides 0.6 to 0.7 Å beyond their measured lengths, which r²SCAN alone missed by 0.2 to 0.3. It stretched two other crystals' by 0.2, and left several as they were. In this crystal, atoms of Mo or W have moments, and their polyhedra share edges or faces. Not all such neighbours really bond. But if these do, their moments, their couplings and the gap may be false, and a form with shorter bonds may be more stable. An oxide may also seem much more stable than it is: of 36 with such moments, the U lowered the energy above the hull in 28, and by over 100 meV per atom in 11.", "The crystal comes out as a metal with its U, which suits insulators: a U favours moments, and an order of charges or orbitals that would open a gap can be missed."]}, "run_times": {"relaxation_and_ground_state": ["The learned potential PET-MAD, first guess at the structure, which DFT may not use (11 atoms): 15 s on 4 vCPUs (AMD EPYC).", "r²SCAN+U single point, 19 runs (11 atoms): from 7 s (48 k-points, spin-polarised) to 50 s (36 k-points, spin-polarised, light settings) on 4 vCPUs (AMD EPYC), summing to 5.4 min.", "r²SCAN+U single point, 50 runs (spin-polarised, light settings): from 5 s (11 atoms, 200 k-points) to 24 s (22 atoms, 80 k-points) on 16 vCPUs, summing to 9.8 min.", "r²SCAN+U relaxation, 25 runs: from 9 s (11 atoms, 108 k-points, 6 steps) to 3.1 min (11 atoms, 540 k-points, spin-polarised, 23 steps) on 16 vCPUs, summing to 23 min.", "r²SCAN+U search for the lowest filling of the orbitals, 4 runs (11 atoms, spin-polarised, light settings): from 65 s to 3.8 min (both of those: 24 k-points) on 4 vCPUs (AMD EPYC), summing to 10 min.", "r²SCAN+U search for the lowest filling of the orbitals (11 atoms, 25 k-points, spin-polarised, light settings): 12 s on 16 vCPUs (Intel Xeon).", "r²SCAN+U single point, 2 runs (11 atoms, spin-polarised): 34 s (30 k-points, light settings) and 3.1 min (48 k-points) on 4 vCPUs (AMD EPYC).", "r²SCAN+U single point (11 atoms, 36 k-points, spin-polarised, light settings): 18 s on 16 vCPUs (Intel Xeon).", "r²SCAN+U single point, 5 runs (11 atoms, spin-polarised): from 6 s (36 k-points, light settings) to 30 s (540 k-points) on 16 vCPUs (Intel Xeon), summing to 87 s.", "r²SCAN+U single point (11 atoms, 64 k-points): 11 s on 4 vCPUs (Intel Xeon).", "r²SCAN+U relaxation, 6 runs (spin-polarised): from 28 s (11 atoms, 540 k-points, 5 steps) to 7.8 min (22 atoms, 264 k-points, 5 steps) on 16 vCPUs, summing to 16 min.", "r²SCAN+U relaxation (11 atoms, 240 k-points, 13 steps): 2.7 min on 4 vCPUs (Intel Xeon).", "r²SCAN+U single point with band energies, 3 runs (11 atoms, 540 k-points, spin-polarised): from 29 s (bands at 15 k-points) to 77 s (bands at 368 k-points) on 16 vCPUs (Intel Xeon), summing to 2.6 min.", "r²SCAN+U single point with density of states (11 atoms, 144 k-points, 1,152-point k-mesh for the density of states, spin-polarised): 68 s on 16 vCPUs (Intel Xeon).", "r²SCAN+U+SOC single point with density of states (11 atoms, 144 k-points, 1,152-point k-mesh for the density of states): 7.9 min on 16 vCPUs (Intel Xeon).", "Together these used 18 vCPU-hours."]}}